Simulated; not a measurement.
{"formula": "Sr6NiAu2", "space_group": "R-3", "property": "Bader charges", "method": {"name": "r²SCAN, with Bader's analysis of the density", "program": "our DFT code", "known_error": "In our tests on over 100 crystals, our DFT code's and VASP's mean charges of an element differed by 0.01 e in the median, and by about 0.3 e at most, in perchlorates, where our DFT code's match a calculation with all the electrons."}, "notes": ["A Bader charge is not an oxidation state: in a salt it's usually smaller, and in an alloy it also counts how the atoms share the space.", "Our own script averages the atoms' charges, and gives any maximum of the density on a bond between two like atoms of a non-metal or metalloid to those atoms.", "Electrons between the atoms, as in an electride, count as an atom's unless the density has a maximum there.", "The values leave out spin–orbit coupling."], "caution": "The crystal's structure or ground state is in some doubt; see the notes after the results.", "values": {"mean_charges_e": {"Sr": 1.01, "Ni": -2.33, "Au": -1.87}, "mean_basin_volumes_Å3": {"Sr": 33.8, "Ni": 56.8, "Au": 51.4}}, "structure": {"cell": {"a": 7.636, "c": 21.524}, "sites": [["Sr", "18f", -0.0028, 0.3177, 0.0816], ["Ni", "3a", 0, 0, 0], ["Au", "6c", 0, 0, 0.1708]], "relaxed_in": "r²SCAN", "starting_structure": "a calculated one from the Alexandria database"}, "ground_state": {"method": "r²SCAN", "program": "our DFT code", "energy_above_hull_meV_per_atom": 87, "magnetic_order": "ferromagnetic", "kind_of_order_is_decided_in_this_method": false}, "notes_on_the_results": {"notes": ["The remaining notes are on the crystal's structure and ground state.", "The magnetic order is undecided, since no order with opposed spins was tried. DFT often gives a metal weak moments that the real one lacks, so this one's may not be real."]}, "run_times": {"this_property": ["Our DFT code, r²SCAN single point with Bader charges, 2 runs (9 atoms, 320 k-points, spin-polarised): 1.9 to 5.5 min each on 16 vCPUs."]}}